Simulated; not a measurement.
{"formula": "CaYAl", "space_group": "P6_3/mmc", "property": "Bader charges", "method": {"name": "r²SCAN, with Bader's analysis of the density", "program": "our DFT code", "known_error": "In our tests on over 100 crystals, our DFT code's and VASP's mean charges of an element differed by 0.01 e in the median, and by about 0.3 e at most, in perchlorates, where our DFT code's match a calculation with all the electrons."}, "notes": ["A Bader charge is not an oxidation state: in a salt it's usually smaller, and in an alloy it also counts how the atoms share the space.", "Our own script averages the atoms' charges, and gives any maximum of the density on a bond between two like atoms of a non-metal or metalloid to those atoms.", "Electrons between the atoms, as in an electride, count as an atom's unless the density has a maximum there."], "structure": {"cell": {"a": 5.308, "c": 6.759}, "sites": [["Ca", "2a", 0, 0, 0], ["Y", "2c", "1/3", "2/3", 0.25], ["Al", "2d", "1/3", "2/3", 0.75]], "relaxed_in": "r²SCAN", "starting_structure": "a calculated one from the Alexandria database"}, "values": {"mean_charges_e": {"Ca": 1.2, "Y": 1.25, "Al": -2.45}, "mean_basin_volumes_Å3": {"Ca": 16.0, "Y": 21.3, "Al": 45.2}}, "ground_state": {"method": "r²SCAN", "program": "our DFT code", "energy_above_hull_meV_per_atom": 36, "magnetic_order": "none"}, "run_times": {"this_property": ["Our DFT code, r²SCAN single point with Bader charges (6 atoms, 800 k-points): 9 s on 4 vCPUs (AMD EPYC)."]}}